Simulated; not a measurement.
{"series": "Capture at the levels of B_C–Mg_Si in 4H-SiC", "what_changes": "the charge", "about": "These values are gathered from the members' own records, and the series may have further members that aren't given here. A pair of members is compared in the methods that have both. The methods disagree on it if two put it in opposite orders, each by more than any stated margin, and it's otherwise too close to tell if one is within that margin. Signs are counted likewise. A percentage is null where the mean size is within the margin. Agreement between methods doesn't show that they're right.", "quantities": [{"quantity": "the level above the valence band, in eV", "methods_and_checks": ["DFT, in supercells of 120 to 224 sites, with the screened hybrid HSE06, r²SCAN with 1/ε∞ of exact exchange (DD-r²SCAN), the middle-range hybrid HISS and plain r²SCAN. Each has its own band edges and its own curves, along the line between the two charges' minima. A small v is a vacancy. HSE06's levels passed their lab check, missing 55 measured ones, mostly in Si, Ge and GaN, by 0.13 eV on average (10% of the gap), while HISS's and r²SCAN's failed it. HSE06's differences within a host missed by 0.14 eV, nearly their own mean size, its only three in oxides were about 0.4 eV too shallow, and no gate oxide or silicon nitride was checked."], "members": [{"member": "(0/-1)", "note": "It lies on the hexagonal site of Si and the quasi-cubic site of C. 0 is never the stable charge.", "HSE06": 0.65, "DD-r²SCAN": 0.8, "HISS": 0.87, "r²SCAN": 0.41}, {"member": "(-1/-2)", "note": "It lies on the quasi-cubic site of C and the quasi-cubic site of Si. Its own record has further notes.", "HSE06": 1.83, "DD-r²SCAN": 1.85, "HISS": 2.08, "r²SCAN": 1.4}, {"member": "(-2/-3)", "note": "It lies on the quasi-cubic site of C and the quasi-cubic site of Si. Its own record has further notes. It's outside the gap in r²SCAN.", "HSE06": 3.05, "DD-r²SCAN": 3.26, "HISS": 3.49, "r²SCAN": 2.68}], "agreement": {"margin": 0.03, "all methods": {"on_each_member's_sign": {"agree": 3, "disagree": 0}, "on_each_pair's_order": {"agree": 3, "disagree": 0}}, "DD-r²SCAN against HSE06": {"on_each_member's_sign": {"agree": 3, "disagree": 0}, "on_each_pair's_order": {"agree": 3, "disagree": 0}, "mean_difference": 0.127, "mean_absolute_difference_as_percent_of_the_mean_size": 6.9, "mean_absolute_difference_in_changes_between_members_as_percent_of_their_mean_size": 7.9}, "HISS against HSE06": {"on_each_member's_sign": {"agree": 3, "disagree": 0}, "on_each_pair's_order": {"agree": 3, "disagree": 0}, "mean_difference": 0.303, "mean_absolute_difference_as_percent_of_the_mean_size": 16.5, "mean_absolute_difference_in_changes_between_members_as_percent_of_their_mean_size": 9.2}, "r²SCAN against HSE06": {"on_each_member's_sign": {"agree": 3, "disagree": 0}, "on_each_pair's_order": {"agree": 3, "disagree": 0}, "mean_difference": -0.347, "mean_absolute_difference_as_percent_of_the_mean_size": 18.8, "mean_absolute_difference_in_changes_between_members_as_percent_of_their_mean_size": 7.9}}}, {"quantity": "the mean of the two charges' relaxation energies, in eV", "methods_and_checks": ["DFT, in supercells of 120 to 224 sites, with the screened hybrid HSE06, r²SCAN with 1/ε∞ of exact exchange (DD-r²SCAN), the middle-range hybrid HISS and plain r²SCAN. Each has its own band edges and its own curves, along the line between the two charges' minima. A small v is a vacancy. These missed their lab check: 20 in HSE06, mostly in GaN, were too large by 0.17 eV on average (53% of their mean), as an offset and not a factor, though changes within a host were good to 28%."], "members": [{"member": "(0/-1)", "note": "It lies on the hexagonal site of Si and the quasi-cubic site of C. 0 is never the stable charge.", "HSE06": 0.32, "DD-r²SCAN": 0.35, "HISS": 0.44, "r²SCAN": 0.22}, {"member": "(-1/-2)", "note": "It lies on the quasi-cubic site of C and the quasi-cubic site of Si. Its own record has further notes.", "HSE06": 0.42, "DD-r²SCAN": 0.42, "HISS": 0.49, "r²SCAN": 0.36}, {"member": "(-2/-3)", "note": "It lies on the quasi-cubic site of C and the quasi-cubic site of Si. Its own record has further notes.", "HSE06": 0.36, "DD-r²SCAN": 0.37, "HISS": 0.4, "r²SCAN": 0.34}], "agreement": {"margin": 0.03, "all methods": {"on_each_member's_sign": {"agree": 3, "disagree": 0}}, "DD-r²SCAN against HSE06": {"on_each_member's_sign": {"agree": 3, "disagree": 0}, "on_each_pair's_order": {"disagree": 0}, "mean_difference": 0.0133, "mean_absolute_difference_as_percent_of_the_mean_size": 3.6, "mean_absolute_difference_in_changes_between_members_as_percent_of_their_mean_size": 30.0}, "HISS against HSE06": {"on_each_member's_sign": {"agree": 3, "disagree": 0}, "mean_difference": 0.0767, "mean_absolute_difference_as_percent_of_the_mean_size": 20.9, "mean_absolute_difference_in_changes_between_members_as_percent_of_their_mean_size": 80.0}, "r²SCAN against HSE06": {"on_each_member's_sign": {"agree": 3, "disagree": 0}, "on_each_pair's_order": {"disagree": 0}, "mean_difference": -0.06, "mean_absolute_difference_as_percent_of_the_mean_size": 16.4, "mean_absolute_difference_in_changes_between_members_as_percent_of_their_mean_size": 80.0}}}, {"quantity": "the classical barrier to capturing an electron, in eV, where the level is in the gap and the curves give one under 2.5", "methods_and_checks": ["DFT, in supercells of 120 to 224 sites, with the screened hybrid HSE06, r²SCAN with 1/ε∞ of exact exchange (DD-r²SCAN), the middle-range hybrid HISS and plain r²SCAN. Each has its own band edges and its own curves, along the line between the two charges' minima. A small v is a vacancy. These missed their lab check: half of 16 in HSE06 were 0.12 to 2.3 eV where the measured activation energy is under 0.09, so a high one doesn't show that the real capture is slow."], "members": [{"member": "(0/-1)", "note": "It lies on the hexagonal site of Si and the quasi-cubic site of C. 0 is never the stable charge. HSE06's is over 2.5."}, {"member": "(-1/-2)", "note": "It lies on the quasi-cubic site of C and the quasi-cubic site of Si. Its own record has further notes."}, {"member": "(-2/-3)", "note": "It lies on the quasi-cubic site of C and the quasi-cubic site of Si. Its own record has further notes.", "HSE06": 0.05, "DD-r²SCAN": 0.01, "HISS": 0.03}]}, {"quantity": "the classical barrier to capturing a hole, in eV, where the level is in the gap and the curves give one under 2.5", "methods_and_checks": ["DFT, in supercells of 120 to 224 sites, with the screened hybrid HSE06, r²SCAN with 1/ε∞ of exact exchange (DD-r²SCAN), the middle-range hybrid HISS and plain r²SCAN. Each has its own band edges and its own curves, along the line between the two charges' minima. A small v is a vacancy. These missed their lab check: half of 16 in HSE06 were 0.12 to 2.3 eV where the measured activation energy is under 0.09, so a high one doesn't show that the real capture is slow."], "members": [{"member": "(0/-1)", "note": "It lies on the hexagonal site of Si and the quasi-cubic site of C. 0 is never the stable charge. HSE06's, HISS's and r²SCAN's rest on an extended curve."}, {"member": "(-1/-2)", "note": "It lies on the quasi-cubic site of C and the quasi-cubic site of Si. Its own record has further notes."}, {"member": "(-2/-3)", "note": "It lies on the quasi-cubic site of C and the quasi-cubic site of Si. Its own record has further notes. HSE06's is over 2.5."}]}]}